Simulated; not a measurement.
{"material": "amorphous SiO₂/largely crystalline HfO₂ with an oxide layer of 75% Be and 25% Sc", "family": "dipole layers between amorphous silica and largely crystalline hafnia", "design": {"dopant": "Sc", "codopant": "Be", "share": 75}, "added_cations_1e14_per_cm2": {"Be": 5.44, "Sc": 1.81}, "method": "Learned potentials made this structure. NEP89 quenched the two films, and PET-MAD relaxed them, and then, with every mass set to 25 u, melted the middle of the stack at 5000 K, held it at 3200 K for 4.5 ps, cooled it to 1400 K in 9 ps and then to 100 K, and relaxed it. r²SCAN at 500 eV (PAW, Γ point, dipole correction) then relaxed it for up to 12 steps, towards 0.12 eV/Å. Atoms tagged 0 stayed where the potentials put them, and those tagged 2 moved as one body. The undoped stacks' and crystalline oxides' values were calculated beforehand in the DFT code, with the same PAW files. A threshold shift is the vacuum step of a blank, which is the same stack with a layer of HfO₂, less this stack's.", "check_against_measurements": "This method missed its check: for six elements, differences between mean shifts were 0.32 V off, where 0.25 was allowed and predicting no change gives 0.44. That supports a large change's direction, and not its size. The other quantities are unchecked. No measured shift was compared for Be. Measured with Sc alone, in other stacks: −0.05 V for a whole film of its oxide, with fixed charge taken out (Adachi et al., ECS Transactions 11(4), 157, 2007).", "limits": "There is no silicon channel, gate metal or fixed charge, and the layer was put at the interface by hand. The potentials have no explicit long-range electrostatics. PET-MAD's energies favour large dipoles more than r²SCAN's do, so it probably exaggerates differences between layers. The slab's free faces can set its gap. The melt's height is fixed by an assumed volume for each oxide, which the added thickness mostly repeats.", "note": "This is one small glass. Its step scatters from glass to glass by 0.6 to 1.2 V, depending on the layer, so only the mean of many is a prediction. A state's shares are as the DFT code divides it among the atoms, and another division would give other shares.", "zero_of_the_shifts": "The blank only adds HfO₂ to HfO₂, which should shift nothing, yet its vacuum step lies 0.26 ± 0.05 V from that of the stack with no layer, for an unknown cause. So the zero of these shifts is unsure by about that much, and those from the blank were mostly more negative than the measured ones.", "threshold_shift_of_all_cells_V": {"mean": 0.051, "standard_error": 0.065, "cells": 128, "mean_from_the_stack_with_no_layer": 0.316}, "r2SCAN": {"vacuum_step_hafnia_less_silica_eV": -1.235, "slab_gap_eV": 4.258, "highest_filled_state_shares": {"O": 0.95, "Si": 0.0, "Hf": 0.05, "Be": 0.0, "Sc": 0.0}, "lowest_empty_state_shares": {"O": 0.39, "Si": 0.0, "Hf": 0.59, "Be": 0.0, "Sc": 0.01}, "threshold_shift_V": -0.148, "largest_force_left_eV_per_angstrom": 0.081, "dopants": {"Be": {"effective_coordination_number": 3.32, "oxygen_bond_angstrom": 1.592, "share_of_its_oxygens_on_Si": 0.59, "share_of_its_oxygens_on_Hf": 0.59}, "Sc": {"effective_coordination_number": 5.23, "oxygen_bond_angstrom": 2.107, "share_of_its_oxygens_on_Si": 0.18, "share_of_its_oxygens_on_Hf": 0.82}}, "Si_O_Si_bridges": 41, "oxygens_on_one_Si": 14, "O_O_bonds": 0}, "structure_from_the_learned_potentials": {"cell_angstrom": [10.5, 10.5, 28.0], "elements": "O O O O O O O O Si O Si O O O Si O Si O O Si O Si O O Si Si Si O O O Si O O O Si O Si O O O Si O O O O O O O O Si Si Si Si O Si O O O O Si O O Si O Si O Si O O O Si Si Hf O O Hf Hf O O O O Hf O O O O O Hf O Hf O O O O Hf O O Hf O Hf O Hf O O O O O O Hf O O O O Hf Hf Hf O Hf O O Hf O O O Hf O Hf O O O Hf Hf O O Hf O Hf O O O Hf O Hf O O Be O O O O Be Sc Be Be O Be O Be Sc O O", "tags": "00101010110110110010100000011110010101010110100010100010111100111010101121212222121221211112112121121212221122221211212211212212212211211112121111111111111111111", "positions_angstrom": [[5.346, 7.885, 5.726], [6.791, 5.822, 6.126], [8.596, 9.155, 9.692], [0.037, 2.566, 6.941], [6.896, 0.008, 14.165], [3.437, 4.273, 8.36], [7.096, 4.761, 13.025], [1.665, 0.792, 5.973], [10.11, 9.509, 13.916], [7.752, 1.072, 10.647], [1.586, 2.216, 6.735], [7.278, 4.866, 10.231], [1.726, 9.687, 10.744], [2.336, 8.826, 7.472], [8.509, 0.28, 9.494], [1.987, 3.328, 10.466], [7.77, 0.373, 6.574], [4.191, 5.452, 6.102], [4.595, 1.152, 14.701], [1.474, 7.513, 7.948], [5.406, 3.61, 11.531], [8.383, 5.905, 6.395], [7.542, 0.557, 8.17], [5.347, 9.317, 7.922], [9.937, 8.491, 6.185], [5.214, 8.133, 9.036], [2.143, 9.734, 6.111], [1.554, 3.454, 13.253], [5.697, 1.068, 12.126], [3.99, 8.554, 9.975], [0.424, 0.07, 11.132], [5.153, 6.782, 8.121], [8.458, 3.424, 8.261], [1.042, 8.956, 14.508], [2.932, 2.97, 9.175], [3.394, 1.979, 12.222], [5.375, 6.476, 6.524], [4.681, 9.471, 13.023], [8.534, 5.994, 8.021], [2.881, 7.581, 12.035], [9.028, 3.075, 6.763], [1.033, 6.22, 16.837], [9.867, 5.109, 9.984], [8.937, 9.77, 6.275], [8.581, 7.013, 11.352], [9.098, 7.178, 5.649], [3.725, 9.862, 5.67], [1.899, 6.135, 7.168], [10.128, 0.56, 9.779], [8.52, 4.809, 9.131], [5.331, 0.298, 13.642], [2.922, 4.879, 6.93], [5.168, 9.394, 6.293], [10.449, 7.977, 7.64], [7.797, 8.287, 10.773], [0.84, 8.941, 5.406], [6.446, 7.894, 10.016], [0.841, 1.414, 11.954], [10.128, 9.723, 12.291], [1.933, 2.613, 11.948], [6.382, 10.398, 5.86], [2.355, 1.893, 8.122], [2.528, 8.289, 10.59], [4.238, 2.147, 9.801], [8.52, 4.3, 13.605], [8.192, 1.866, 6.066], [4.727, 2.202, 11.346], [2.261, 3.598, 6.138], [1.76, 7.33, 9.523], [8.988, 4.465, 5.911], [9.808, 5.912, 11.404], [6.326, 4.925, 11.583], [3.759, 2.435, 22.168], [6.624, 2.792, 16.484], [2.47, 4.188, 22.538], [4.726, 7.538, 13.189], [1.094, 4.187, 21.069], [10.471, 9.437, 20.772], [7.751, 5.93, 20.578], [7.746, 9.432, 20.577], [9.736, 0.414, 14.657], [3.756, 9.435, 22.169], [8.833, 5.156, 14.992], [5.224, 5.936, 20.771], [4.91, 7.685, 22.59], [4.784, 9.494, 17.764], [2.497, 9.435, 20.586], [2.48, 2.563, 18.501], [3.562, 5.995, 16.663], [4.764, 3.98, 16.707], [4.144, 7.768, 15.12], [7.715, 7.684, 22.53], [6.364, 0.944, 19.034], [3.667, 3.678, 15.089], [1.093, 7.688, 21.07], [6.562, 7.568, 18.877], [2.465, 0.685, 22.54], [2.833, 9.272, 18.54], [8.902, 6.449, 17.158], [3.761, 5.935, 22.166], [6.384, 4.102, 18.876], [6.345, 4.186, 21.063], [8.854, 4.126, 18.32], [10.156, 7.688, 22.594], [4.912, 4.186, 22.591], [2.467, 7.688, 22.542], [6.298, 5.837, 16.66], [1.158, 4.129, 18.726], [9.004, 9.435, 22.161], [2.501, 5.939, 20.585], [10.474, 2.437, 20.772], [5.22, 9.437, 20.773], [3.764, 2.156, 17.044], [9.006, 2.436, 22.162], [2.177, 7.223, 15.548], [8.011, 1.451, 15.433], [4.907, 0.686, 22.593], [7.523, 5.765, 18.468], [7.714, 0.688, 22.526], [10.154, 0.686, 22.59], [7.839, 7.043, 15.492], [6.61, 7.606, 13.927], [7.717, 4.188, 22.539], [2.25, 5.959, 13.986], [6.337, 0.687, 21.061], [7.748, 2.444, 20.578], [5.056, 7.558, 17.053], [10.477, 5.938, 20.777], [10.159, 4.184, 22.592], [1.846, 0.657, 18.831], [1.091, 0.687, 21.068], [9.006, 5.934, 22.164], [1.964, 1.088, 15.275], [6.91, 8.456, 16.505], [6.34, 7.687, 21.06], [1.427, 7.751, 19.002], [10.086, 4.627, 16.75], [2.238, 9.077, 16.613], [3.849, 7.408, 18.675], [2.499, 2.433, 20.586], [2.408, 5.948, 18.442], [5.222, 2.437, 20.773], [7.56, 2.433, 18.31], [3.722, 4.236, 18.464], [9.51, 2.622, 16.286], [2.265, 4.285, 14.502], [5.363, 6.186, 11.826], [8.035, 0.606, 17.237], [9.576, 4.74, 12.489], [0.599, 6.68, 11.853], [7.42, 8.974, 13.591], [6.818, 9.67, 18.24], [3.44, 1.877, 15.449], [1.844, 6.564, 12.617], [7.363, 9.3, 12.006], [1.806, 10.072, 15.49], [8.639, 2.723, 13.879], [7.035, 0.326, 11.671], [0.417, 2.25, 14.691], [1.114, 3.903, 15.622], [8.883, 8.482, 14.282]]}, "structure_after_r2SCAN": {"cell_angstrom": [10.5, 10.5, 28.0], "elements": "O O O O O O O O Si O Si O O O Si O Si O O Si O Si O O Si Si Si O O O Si O O O Si O Si O O O Si O O O O O O O O Si Si Si Si O Si O O O O Si O O Si O Si O Si O O O Si Si Hf O O Hf Hf O O O O Hf O O O O O Hf O Hf O O O O Hf O O Hf O Hf O Hf O O O O O O Hf O O O O Hf Hf Hf O Hf O O Hf O O O Hf O Hf O O O Hf Hf O O Hf O Hf O O O Hf O Hf O O Be O O O O Be Sc Be Be O Be O Be Sc O O", "tags": "00101010110110110010100000011110010101010110100010100010111100111010101121212222121221211112112121121212221122221211212211212212212211211112121111111111111111111", "positions_angstrom": [[5.346, 7.885, 5.726], [6.791, 5.822, 6.126], [8.627, 9.192, 9.669], [0.037, 2.566, 6.941], [6.82, 0.034, 14.082], [3.437, 4.273, 8.36], [7.018, 4.884, 12.95], [1.665, 0.792, 5.973], [10.005, 9.579, 13.778], [7.798, 1.118, 10.634], [1.586, 2.216, 6.735], [7.256, 4.879, 10.187], [1.71, 9.692, 10.682], [2.336, 8.826, 7.472], [8.528, 0.316, 9.472], [1.983, 3.351, 10.458], [7.77, 0.373, 6.574], [4.191, 5.452, 6.102], [4.543, 1.171, 14.656], [1.474, 7.513, 7.948], [5.35, 3.676, 11.482], [8.383, 5.905, 6.395], [7.542, 0.557, 8.17], [5.347, 9.317, 7.922], [9.937, 8.491, 6.185], [5.214, 8.133, 9.036], [2.143, 9.734, 6.111], [1.426, 3.435, 13.244], [5.687, 1.144, 12.085], [3.996, 8.546, 9.99], [0.41, 0.088, 11.04], [5.153, 6.782, 8.121], [8.458, 3.424, 8.261], [0.957, 9.032, 14.296], [2.932, 2.97, 9.175], [3.374, 2.057, 12.235], [5.375, 6.476, 6.524], [4.603, 9.552, 12.888], [8.534, 5.994, 8.021], [2.815, 7.577, 12.005], [9.028, 3.075, 6.763], [0.811, 6.3, 16.577], [9.858, 5.112, 9.982], [8.937, 9.77, 6.275], [8.533, 7.039, 11.322], [9.098, 7.178, 5.649], [3.725, 9.862, 5.67], [1.899, 6.135, 7.168], [10.15, 0.602, 9.679], [8.52, 4.809, 9.131], [5.261, 0.343, 13.563], [2.922, 4.879, 6.93], [5.168, 9.394, 6.293], [10.449, 7.977, 7.64], [7.801, 8.337, 10.737], [0.84, 8.941, 5.406], [6.475, 7.923, 9.964], [0.846, 1.404, 11.878], [10.028, 9.775, 12.154], [1.891, 2.631, 11.937], [6.382, 10.398, 5.86], [2.355, 1.893, 8.122], [2.51, 8.295, 10.561], [4.221, 2.135, 9.795], [8.419, 4.375, 13.545], [8.192, 1.866, 6.066], [4.694, 2.257, 11.335], [2.261, 3.598, 6.138], [1.768, 7.31, 9.511], [8.988, 4.465, 5.911], [9.761, 5.949, 11.379], [6.267, 4.991, 11.5], [3.327, 2.551, 21.921], [6.44, 2.868, 16.279], [2.038, 4.304, 22.291], [4.692, 7.615, 13.043], [0.661, 4.303, 20.821], [10.039, 9.553, 20.524], [7.319, 6.046, 20.33], [7.313, 9.548, 20.33], [9.634, 0.475, 14.54], [3.323, 9.551, 21.922], [8.726, 5.216, 14.929], [4.792, 6.052, 20.523], [4.478, 7.801, 22.342], [4.541, 9.588, 17.538], [2.065, 9.551, 20.338], [2.074, 2.676, 18.167], [3.367, 6.091, 16.521], [4.555, 4.078, 16.646], [3.995, 7.784, 14.903], [7.283, 7.8, 22.282], [5.992, 1.033, 18.792], [3.579, 3.715, 14.967], [0.66, 7.804, 20.823], [6.215, 7.649, 18.654], [2.032, 0.801, 22.292], [2.545, 9.386, 18.33], [8.709, 6.527, 17.098], [3.329, 6.051, 21.919], [5.983, 4.203, 18.596], [5.912, 4.303, 20.816], [8.507, 4.18, 18.171], [9.724, 7.804, 22.346], [4.479, 4.302, 22.343], [2.035, 7.804, 22.294], [6.109, 5.94, 16.451], [0.734, 4.299, 18.514], [8.572, 9.551, 21.914], [2.069, 6.055, 20.337], [10.041, 2.553, 20.525], [4.788, 9.553, 20.526], [3.587, 2.231, 16.957], [8.574, 2.552, 21.914], [2.009, 7.262, 15.328], [7.847, 1.535, 15.313], [4.475, 0.802, 22.345], [7.235, 5.84, 18.259], [7.282, 0.804, 22.279], [9.722, 0.802, 22.343], [7.711, 7.117, 15.397], [6.54, 7.668, 13.797], [7.285, 4.304, 22.292], [2.073, 5.883, 13.888], [5.905, 0.803, 20.813], [7.316, 2.56, 20.33], [4.827, 7.674, 16.896], [10.044, 6.054, 20.53], [9.726, 4.301, 22.345], [1.497, 0.771, 18.552], [0.658, 0.803, 20.821], [8.573, 6.05, 21.916], [1.898, 1.111, 15.147], [6.74, 8.547, 16.344], [5.908, 7.803, 20.813], [1.086, 7.882, 18.749], [9.918, 4.65, 16.736], [2.093, 9.096, 16.404], [3.542, 7.546, 18.499], [2.067, 2.549, 20.339], [2.113, 6.096, 18.233], [4.789, 2.553, 20.525], [7.236, 2.498, 18.138], [3.309, 4.323, 18.294], [9.377, 2.678, 16.181], [2.156, 4.276, 14.478], [5.291, 6.248, 11.665], [7.844, 0.727, 17.143], [9.526, 4.789, 12.47], [0.535, 6.752, 11.791], [7.351, 9.026, 13.509], [6.564, 9.77, 18.047], [3.366, 1.909, 15.352], [1.777, 6.537, 12.53], [7.32, 9.36, 11.938], [1.716, 10.099, 15.289], [8.478, 2.79, 13.788], [7.03, 0.394, 11.636], [0.318, 2.27, 14.666], [1.094, 3.816, 15.743], [8.803, 8.542, 14.183]]}, "run_times": ["melt and quench of 2 cells with the learned potential PET-MAD, 64 runs (161 atoms): 1,920 to 4,810 s each on 4 vCPUs (AMD EPYC, Intel Xeon).", "r²SCAN relaxation, 128 runs (161 atoms): 111 to 1,269 s each on 16 vCPUs (AMD EPYC, Intel Xeon).", "HSE06 single point, 4 runs (161 atoms): 605 to 812 s each on 16 vCPUs (AMD EPYC, Intel Xeon)."]}